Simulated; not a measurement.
{"property": "local vibrational modes of a defect", "host": "bulk 2H-MoS₂", "formula": "MoS2", "defect": "O on a site of S paired with O on a site of S", "symbol": "O_S–O_S", "charge": "0", "space_group_of_the_host": "P6_3/mmc", "series": ["Local modes of O on a site of S paired with another defect, in bulk 2H-MoS₂", "Local modes of O_S–O_S in bulk 2H-MoS₂, by charge", "Local modes of O_S–O_S(0) across hosts"], "method": "Every value is calculated by DFT, and not measured, in the plane-wave PAW program VASP 6.6.1, and is in the meta-GGA r²SCAN unless it's under another method's name. The cell has 72 sites, on the measured lattice (Physical Review B 65, 0921051, 2002), with one mean-value k-point, a cutoff of 500 eV and the PAW files Mo_sv_GW, O_GW_new and S_GW. Each run began with a rough one in PBEsol. The form and spin that it starts from were the lowest at this charge in HSE06, in a search of many sites, shapes and spins in our DFT code, on an earlier build, in which this charge is stable for some Fermi levels. That leaves out states whose carrier spreads into the host's bands. Such a search misses a lower form in about 4% of cases. r²SCAN relaxed that start, and moved each light atom (O#2 and O#1) by ±0.02 Å along three axes. The other force constants began as the perfect supercell's in r²SCAN, with guessed springs for new bonds. Those that a local mode needs were then calculated, by further moves along it, until at least 95% of it lay along calculated moves. That analysis is by our own code. To compare methods, the screened hybrid HSE06 and the GGAs PBEsol and RPBE were each set to relax the defect in that cell, and to move it there along the highest of those modes, up to three (only the highest of a degenerate set), allowing for a small change in their shape. All keep that one lattice. Each method's own would change its values. There is no dispersion term, spin–orbit coupling, temperature or zero-point expansion of the lattice.", "lab_check": "For modes of heavier atoms, r²SCAN passed a check against 45 measured lines in semiconductors, with none in an oxide. It found no mode for one. Its harmonic values of the rest were 2.0% off on average and 9% at worst, and its changes between defects in one host were 8% off, with the right sign in 269 of the 270 that were over 3%. HSE06 was about 2% off, and PBEsol and RPBE 3 to 4% too low. Over both H and heavier atoms, 45 isotope shifts were 4.6% off. Most of the measured lines were read in abstracts, reviews and tables, and no mode in a gap of the host's bands was among them.", "known_error": "In 95 defects in oxides, nitrides and other crystals with wide gaps, a cell of about twice this size changed local modes by 0.5% on average and 2.6% at most, but for one that relaxed otherwise. A 2×2×2 k-mesh changed those of about 120 defects by 0.2% on average and 3% at most. Harder PAW files at 950 eV changed 115 defects' modes by 0.5% on average and 7% at most. Moving every atom changed three defects' by at most 0.2%. A mode near a band's edge can count as local in one cell and not in another, and one can be missed if it's weakly localised, above all in a gap, or if it lies mostly on a displaced neighbour. Under 1,000 cm⁻¹ HSE06's values, which come from its forces, are now and then rough. ", "definitions": "A local mode here lies outside the perfect crystal's phonon bands (over 1% above their top, or in a gap and 2.5% clear of them), and has at least 30% of its kinetic energy on the light atoms and their neighbours. The defect's other atoms may have modes of their own, which are given apart, and only where they were calculated and lie over 2% above the bands. The point group is that of the atoms within about 3 Å of the defect, to 0.05 Å. Modes that it makes degenerate are given as one, at their mean, since the cell's shape and its k-points can split them, and can lower the point group too. Wavenumbers are harmonic unless they're called anharmonic, and are for each element's commonest isotope. Whether a mode shows in infrared absorption or Raman scattering isn't calculated. A light atom's force constants and own wavenumbers are with every other atom held, along its three principal axes, and aren't lines of a spectrum. Its quartiles are those of the wavenumbers among which its kinetic energy along that axis is shared once all atoms move. Inside the host's bands these are rough, since they rest mostly on the perfect crystal's force constants, and are no sharp lines. A small v is a vacancy.", "structure_in_r²SCAN": {"shape": "One O lies 0.38 Å from a 3-fold site of S, with 3 Mo at 2.06 Å and 1 O at 2.35 Å. One O lies 0.38 Å from a 3-fold site of S, with 3 Mo at 2.06 Å and 1 O at 2.35 Å. Those two atoms are 2.35 Å apart.", "point_group": "D3h", "atoms_Å": {"O#1": "0.000 0.000 0.000", "O#2": "0.000 -0.001 2.350", "Mo#3": "-1.467 0.844 1.175", "Mo#4": "1.466 0.844 1.175", "Mo#5": "-0.001 -1.692 1.175"}, "largest_force_left_eV/Å": 0.008}, "electrons_in_r²SCAN": {"net_spin_μB": 0, "least_gap_within_one_spin_at_the_k_point_eV": 1.4, "energies_of_other_net_spins_above_it_unrelaxed_eV": {"2 μB": 1.33}}, "top_of_the_host's_phonon_bands_in_r²SCAN": "476 cm⁻¹, from the force constants of a perfect cell of 120 sites. Those lack the long-range field of the longest longitudinal optical waves, which may lie higher, or in a gap. Without that field a gap among the optical bands can also close, and a mode in it then isn't listed.", "local_modes": [{"r²SCAN_wavenumber_cm⁻¹": 663, "degeneracy": 1, "lies": "39% above the host's phonon bands", "motion": "It's shared by O#1 and O#2.", "shares_of_its_kinetic_energy": {"O#1": 0.49, "O#2": 0.49}, "moves_for_a_longest_of_1": {"O#1": "0.00 0.00 -1.00", "O#2": "0.00 0.00 1.00"}, "changes_of_bonds_with_those_moves": {"O#2–Mo#5": 0.6, "O#2–Mo#4": 0.61, "O#2–Mo#3": 0.61, "O#1–O#2": 2.0, "O#1–Mo#4": 0.61, "O#1–Mo#5": 0.61, "O#1–Mo#3": 0.61}, "direction_of_O#1's_move": "0° from the c axis", "isotopes_in_r²SCAN": [{"change": "¹⁸O in place of ¹⁶O at O#2 and O#1", "wavenumber_cm⁻¹": 626, "shift_cm⁻¹": -37.2}], "by_method_cm⁻¹": {"r²SCAN": 663, "HSE06": 674, "PBEsol": 649, "RPBE": 629}, "methods'_range_as_%_of_their_mean": 6.9}, {"r²SCAN_wavenumber_cm⁻¹": 530, "degeneracy": 1, "lies": "11% above the host's phonon bands", "motion": "It's shared by O#1 and O#2.", "shares_of_its_kinetic_energy": {"O#2": 0.33, "O#1": 0.33, "Mo#5": 0.07, "Mo#4": 0.07, "Mo#3": 0.07}, "moves_for_a_longest_of_1": {"O#1": "0.00 0.00 1.00", "O#2": "0.00 0.00 1.00", "Mo#3": "0.00 0.00 -0.18", "Mo#4": "0.00 0.00 -0.18", "Mo#5": "0.00 0.00 -0.19"}, "changes_of_bonds_with_those_moves": {"O#2–Mo#5": 0.68, "O#2–Mo#4": 0.67, "O#2–Mo#3": 0.67, "O#1–Mo#4": -0.68, "O#1–Mo#5": -0.67, "O#1–Mo#3": -0.67}, "direction_of_O#2's_move": "0° from the c axis", "isotopes_in_r²SCAN": [{"change": "¹⁸O in place of ¹⁶O at O#2 and O#1", "wavenumber_cm⁻¹": 511, "shift_cm⁻¹": -18.7}], "by_method_cm⁻¹": {"r²SCAN": 530, "HSE06": 545, "PBEsol": 517, "RPBE": 512}, "methods'_range_as_%_of_their_mean": 6.4}, {"r²SCAN_wavenumber_cm⁻¹": 491, "degeneracy": 2, "split_in_this_cell_into_cm⁻¹": [492, 489], "lies": "3% above the host's phonon bands, but so near them that the longest longitudinal optical waves, which the cell lacks, may reach it", "motion": "It's shared by O#1 and O#2.", "shares_of_its_kinetic_energy": {"O#1": 0.42, "O#2": 0.41, "Mo#5": 0.05, "Mo#3": 0.05, "Mo#4": 0.05}, "isotopes_in_r²SCAN": [{"change": "¹⁸O in place of ¹⁶O at O#2 and O#1", "no_value": "It then mixes with other modes, or no longer counts as local."}], "by_method_cm⁻¹": {"r²SCAN": 492, "HSE06": 502, "PBEsol": 484, "RPBE": 475}, "methods'_range_as_%_of_their_mean": 5.4}, {"r²SCAN_wavenumber_cm⁻¹": 277, "degeneracy": 1, "lies": "in the gap between the host's phonon bands, from 241 to 287 cm⁻¹", "motion": "It's mostly a motion of other atoms, with under a tenth of its kinetic energy on O#2 and O#1.", "shares_of_its_kinetic_energy": {"Mo#4": 0.22, "Mo#3": 0.21, "Mo#5": 0.2}, "moves_for_a_longest_of_1": {"O#1": "0.00 0.01 -0.42", "O#2": "0.00 0.01 0.42", "Mo#3": "0.88 -0.46 0.00", "Mo#4": "-0.88 -0.48 0.00", "Mo#5": "0.01 0.97 0.00"}, "changes_of_bonds_with_those_moves": {"O#2–Mo#5": -0.54, "O#2–Mo#4": -0.58, "O#2–Mo#3": -0.58, "O#1–O#2": 0.84, "O#1–Mo#4": -0.58, "O#1–Mo#5": -0.55, "O#1–Mo#3": -0.58}}], "light_atoms_in_r²SCAN": [{"atom": "O#2", "neighbours_Å": {"Mo#5": 2.06, "Mo#4": 2.06, "Mo#3": 2.061, "O#1": 2.35}, "principal_axes": [{"axis": "0.00 0.00 1.00", "force_constant_eV/Å²": 19.4, "own_wavenumber_cm⁻¹": 574, "quartiles_cm⁻¹": [530, 530, 660]}, {"axis": "1.00 0.08 0.00", "force_constant_eV/Å²": 12.0, "own_wavenumber_cm⁻¹": 452, "quartiles_cm⁻¹": [460, 460, 490]}, {"axis": "-0.08 1.00 0.00", "force_constant_eV/Å²": 12.0, "own_wavenumber_cm⁻¹": 451, "quartiles_cm⁻¹": [460, 460, 490]}]}, {"atom": "O#1", "neighbours_Å": {"Mo#4": 2.06, "Mo#5": 2.06, "Mo#3": 2.06, "O#2": 2.35}, "principal_axes": [{"axis": "0.00 0.00 1.00", "force_constant_eV/Å²": 19.4, "own_wavenumber_cm⁻¹": 575, "quartiles_cm⁻¹": [530, 530, 660]}, {"axis": "1.00 0.02 0.00", "force_constant_eV/Å²": 12.1, "own_wavenumber_cm⁻¹": 453, "quartiles_cm⁻¹": [460, 460, 490]}, {"axis": "-0.02 1.00 0.00", "force_constant_eV/Å²": 11.9, "own_wavenumber_cm⁻¹": 451, "quartiles_cm⁻¹": [460, 460, 490]}]}], "bonds_by_method_Å": {"mean from O#2 to Mo#5, Mo#4 and Mo#3": {"r²SCAN": 2.06, "HSE06": 2.049, "PBEsol": 2.059, "RPBE": 2.077}, "mean from O#1 to Mo#4, Mo#5 and Mo#3": {"r²SCAN": 2.06, "HSE06": 2.049, "PBEsol": 2.059, "RPBE": 2.076}}, "host_crystal": {"primitive_cell_Å": ["3.1690 0.0000 0.0000", "-1.5845 2.7444 0.0000", "0.0000 0.0000 12.3240"], "supercell_matrices": {"72 sites": [[2, 4, 0], [2, -2, 0], [-1, 0, -1]]}}, "run_times": ["r²SCAN relaxation, force constants and local modes, in VASP, in the small cell (72 atoms): 5,964 s on 16 vCPUs (Intel Xeon).", "HSE06 relaxation and displacements, in VASP, in the small cell (72 atoms): 5,796 s on 32 vCPUs (Intel Xeon).", "PBEsol relaxation and displacements, in VASP, in the small cell (72 atoms): 494 s on 16 vCPUs (AMD EPYC).", "RPBE relaxation and displacements, in VASP, in the small cell (72 atoms): 880 s on 16 vCPUs (AMD EPYC).", "r²SCAN single point at another spin, in VASP, in the small cell (72 atoms): 737 s on 16 vCPUs (Intel Xeon)."]}